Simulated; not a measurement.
{"formula": "Ta3Cr2Ru", "space_group": "P4/mmm", "property": "electric field gradients and quadrupole couplings", "method": {"name": "r²SCAN", "program": "dft", "known_error": "In our tests on 74 crystals, none a known magnet or with a U, 83 quadrupole couplings lay typically 10% from the measured ones, but small ones can be far off, and in four salts with nearly degenerate d orbitals Fe's Mössbauer splittings were mostly 1.6 to 3 times too large."}, "notes": ["The gradients are for atoms at rest. Vzz is the tensor's principal value of largest size. A coupling is the size of eQVzz/h, for the isotope's tabulated quadrupole moment Q (Stone, IAEA, INDC(NDS)-0833, 2021). A site's number counts its element's sites in the structure's order.", "Spin–orbit coupling is left out, which can move the gradients at and beside Ta. In our tests it moved some heavy elements' by next to nothing, and Bi's in Bi₂Se₃ by over half.", "The gradients are those of the magnetic state, whose order, uneven filling of the orbitals or slight distortion can give a site a gradient or an asymmetry that the structure's symmetry forbids. Where it makes a site's atoms differ, the largest is given. An NQR line leaves out the hyperfine field of that order, which would split it.", "The remaining notes are on the crystal's structure and ground state.", "r²SCAN puts the magnetic metals Cr, Fe and Co too low in energy beside many of their compounds, so one that has been made can seem unstable, most of all where that element is among its competing phases.", "r²SCAN can give a metal moments that are too large, or that the real one lacks, and can choose the wrong order."], "caution": "Some of these results are doubtful; see the notes after them.", "values": {"sites": {"Ta1": {"Vzz_1e21_V_per_m2": -4.51, "asymmetry": 0.0, "isotope": "181Ta", "quadrupole_coupling_size_MHz": 346, "highest_NQR_line_MHz": 74.1}, "Ta2": {"Vzz_1e21_V_per_m2": 1.21, "asymmetry": 0.0, "isotope": "181Ta", "quadrupole_coupling_size_MHz": 92.8, "highest_NQR_line_MHz": 19.9}, "Cr": {"Vzz_1e21_V_per_m2": 1.63, "asymmetry": 0.0, "Vzz_axis": "along c", "isotope": "53Cr", "quadrupole_coupling_size_MHz": 5.92, "highest_NQR_line_MHz": 2.96}, "Ru": {"Vzz_1e21_V_per_m2": -3.33, "asymmetry": 0.0, "isotope": "101Ru", "quadrupole_coupling_size_MHz": 37.0, "highest_NQR_line_MHz": 11.1}}}, "structure": {"cell": {"a": 3.104, "c": 9.363}, "sites": [["Ta", "1a", 0, 0, 0], ["Ta", "2g", 0, 0, 0.3257], ["Cr", "2h", 0.5, 0.5, 0.1666], ["Ru", "1d", 0.5, 0.5, 0.5]], "relaxed_in": "r²SCAN", "starting_structure": "a calculated one from the Alexandria database"}, "ground_state": {"method": "r²SCAN", "program": "dft", "energy_above_hull_meV_per_atom": 39, "magnetic_order": "ferromagnetic"}, "notes_on_the_results": {"notes": ["By Löwdin's projections, Cr's d orbitals hold 5.29 electrons, and dxy + dx²−y² − (dxz + dyz)/2 − dz² is 0.00, with z along the axis of Vzz. These counts move charge from anions to cations, so they compare only between sites with like neighbours, and to about 0.03 electron. A positive imbalance makes Vzz more positive, but uneven p orbitals, which aren't counted, often outweigh it.", "At Ta1, Ta2 and Ru, a coarser mesh of k-points may change the gradient by up to a quarter, or by 0.04 × 10²¹ V/m² where it is small."]}, "run_times": {"this_property": ["r²SCAN single point with electric field gradients, 2 runs (6 atoms, spin-polarised): 23 s (2,000 k-points) and 43 s (4,056 k-points) on 16 vCPUs (AMD EPYC).", "r²SCAN single point (6 atoms, 968 k-points, spin-polarised): 53 s on 4 vCPUs (AMD EPYC).", "Together these used 21 vCPU-minutes."]}}